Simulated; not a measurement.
{"formula": "K2Fe2(SO4)3", "space_group": "P2_12_12_1", "property": "band gap and magnetic moments under pressure", "method": {"name": "r²SCAN+U (U = 2.5 eV on Fe), from cells of slightly less and more volume with the shape and atoms relaxed, at 0 K", "program": "dft", "known_error": "In our tests of r²SCAN on nine mostly stiff crystals without moments, the gap's dE/d ln V was on average 1.0 eV from the measured one and its dE/dP 7 meV per GPa, though a soft crystal's error per GPa can be many times that, and those tests say nothing of a magnet's slopes."}, "notes": ["The remaining notes are on the crystal's structure and ground state.", "In our tests on oxides, the gap in r²SCAN with a U missed measured ones by 0.5 eV on average, and was about as often too wide as too narrow.", "r²SCAN+U can choose the wrong magnetic order, or give one to a crystal that really has none.", "With a U, an order of the d orbitals can distort a crystal far more than it really does."], "caution": "The crystal's structure or ground state is in some doubt; see the notes after the results.", "structure": {"cell": {"a": 9.941, "b": 10.013, "c": 10.05}, "sites": [["K", "4a", 0.0607, 0.0406, 0.0531], ["K", "4a", 0.1971, 0.3311, 0.6854], ["Fe", "4a", 0.0752, 0.8924, 0.4012], ["Fe", "4a", 0.1578, 0.6887, 0.8421], ["S", "4a", 0.0305, 0.2164, 0.3735], ["S", "4a", 0.1312, 0.9988, 0.7066], ["S", "4a", 0.2391, 0.3823, 0.0108], ["O", "4a", 0.0076, 0.5801, 0.1684], ["O", "4a", 0.0162, 0.3102, 0.2615], ["O", "4a", 0.0269, 0.1038, 0.7027], ["O", "4a", 0.0593, 0.7628, 0.0191], ["O", "4a", 0.0793, 0.8839, 0.7826], ["O", "4a", 0.1034, 0.3228, 0.9962], ["O", "4a", 0.1641, 0.6992, 0.4336], ["O", "4a", 0.168, 0.9567, 0.5696], ["O", "4a", 0.1722, 0.2185, 0.4194], ["O", "4a", 0.2193, 0.6092, 0.6517], ["O", "4a", 0.2422, 0.5187, 0.9539], ["O", "4a", 0.2477, 0.9441, 0.2687]], "relaxed_in": "r²SCAN+U (U = 2.5 eV on Fe)", "starting_structure": "a measured one from the Crystallography Open Database"}, "values": {"gap_slope_with_pressure_meV_per_GPa": -102, "gap_slope_with_log_volume_eV": 5.14, "least_direct_gap_slope_with_log_volume_eV": 5.17, "log_moment_slope_with_log_volume": 0.02, "hydrostatic_bulk_modulus_GPa": 50.4}, "ground_state": {"method": "r²SCAN+U", "program": "dft", "energy_above_hull_meV_per_atom": 0, "band_gap_eV": 3.31, "magnetic_order": "antiferromagnetic", "kind_of_order_is_decided_in_this_method": false}, "notes_on_the_results": {"notes": ["With 2% less and more volume (steps of 0.02 in ln V), and the shape and atoms relaxed, in the same magnetic order, the pressure changes by +1.04 and −0.98 GPa, which is a bulk modulus of 50.4 GPa. Each 1% of volume changes a by 0.32%, b by 0.27% and c by 0.40%.", "The r²SCAN+U gap changes by −105 meV when squeezed and by +100 meV when stretched, so dE/d ln V is 5.14 eV and dE/dP is −102.0 meV per GPa.", "The least direct gap changes by −106 meV when squeezed and by +100 meV when stretched, so its dE/d ln V is 5.17 eV and its dE/dP is −102.6 meV per GPa.", "The integral of the spin density's size, which is 0.42 μB per atom, changes by −0.05% when squeezed and by +0.03% when stretched, so d ln m/d ln V is 0.02.", "The remaining notes are on the crystal's structure and ground state.", "The crystal's relaxation moved far from the starting structure.", "The crystal's relaxation began in space group P2_13 with 76 atoms in the primitive cell, and didn't keep that symmetry.", "The magnetic order is undecided, since the lowest states are too close to rank with confidence.", "The electrons with a U may settle in several states, and the search for others didn't end, so a lower one may have been missed."]}, "run_times": {"this_property": ["r²SCAN+U relaxation in a fixed cell, 8 runs (76 atoms, 36 k-points, spin-polarised): from 15 min (4 steps) to 39 min (6 steps) on 16 vCPUs (Intel Xeon), summing to 3.2 h.", "r²SCAN+U single point with band energies, 3 runs (76 atoms, 36 k-points, bands at 83 k-points, spin-polarised): 10 to 18 min each on 16 vCPUs (Intel Xeon), summing to 42 min.", "Together these used 63 vCPU-hours."]}}